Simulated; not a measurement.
{"formula": "NaGe3P3", "space_group": "Pmc2_1", "property": "relaxed structure and ground state", "method": {"name": "revPBE+D3", "program": "dft", "in_general": "The crystal is relaxed with density functional theory in a plane-wave PAW code, using revPBE+D3, with spin. That is revPBE, a GGA functional, with the D3(BJ) correction for dispersion forces. DFT starts from a learned potential's guess (PET-MAD or PET-OMat) where that lies near the starting structure, and from the starting structure too where the guess goes far. A few collinear magnetic orders are tried wherever a moment survives, and the relaxation keeps the starting symmetry unless such an order lowers it. All this is at 0 K, for perfectly ordered crystals, without zero-point energy, spin–orbit coupling or a Hubbard U."}, "values": {"volume_Å3_per_atom": 21.15, "density_g_per_cm3": 3.74, "formation_energy_eV_per_atom": -0.167, "band_gap_eV": 1.0, "least_direct_gap_eV": 1.35, "magnetic_order": "none"}, "structure": {"cell": {"a": 3.605, "b": 8.099, "c": 10.144}, "sites": [["Na", "2a", 0, 0.1236, 0], ["Ge", "2a", 0, 0.2127, 0.2736], ["Ge", "2a", 0, 0.4908, 0.8561], ["Ge", "2b", 0.5, 0.3087, 0.5875], ["P", "2a", 0, 0.2482, 0.7252], ["P", "2b", 0.5, 0.1251, 0.4124], ["P", "2b", 0.5, 0.4245, 1.0012]], "relaxed_in": "revPBE+D3", "starting_structure": "a measured one from the Crystallography Open Database", "before_relaxation": {"space_group": "Pmc2_1", "cell": {"a": 3.628, "b": 8.407, "c": 10.332}, "sites": [["Na", "2a", 0, 0.13, 0], ["Ge", "2a", 0, 0.2058, 0.277], ["Ge", "2a", 0, 0.4969, 0.8549], ["Ge", "2b", 0.5, 0.3148, 0.588], ["P", "2a", 0, 0.2654, 0.7242], ["P", "2b", 0.5, 0.1288, 0.423], ["P", "2b", 0.5, 0.4323, 0.9948]]}}, "measured": ["Measured at 93 K: a = 3.628 Å, b = 8.407 Å and c = 10.332 Å (Feng et al., Dalton Transactions, 2011; COD 7017702). The relaxed volume is 6.0% smaller. In the measured cell, the relaxed fractional coordinates put every atom within 0.15 Å of its measured place."], "notes_on_the_results": {"notes": ["Relaxed NaGe₃P₃: space group Pmc2_1, 14 atoms in the primitive cell, 21.15 Å³ per atom, 3.74 g/cm³", "Neighbours: Na has 5 P (2 at 2.85, 1 at 2.96 and 2 at 3.03 Å) and 1 Ge at 2.87 Å. Ge1 has 2 P at 2.39 Å, 1 Ge at 2.54 Å and 1 Na at 2.87 Å. Ge2 has 3 P (1 at 2.37 and 2 at 2.39 Å) and 1 Ge at 2.54 Å [GeP₃, with angles of 98 and 99°]. Ge3 has 4 P (1 at 2.32 and 3 at 2.33 Å) [GeP₄ tetrahedron, angles 101 to 115°]. P1 has 3 Ge (2 at 2.33 and 1 at 2.37 Å) and 1 Na at 2.96 Å. P2 and P3 have 3 Ge at 2.32 to 2.39 Å and 2 Na at 2.85 to 3.03 Å. The shortest Na–Na distance is 3.60 Å.", "Formation energy: −0.167 eV per atom, from bcc Na (space group Im-3m), Ge (space group Fd-3m) and black P (space group Cmce; measured enthalpies usually start from red P or else from white P, which lies higher).", "Magnetism: no moments survive from a start with parallel spins.", "Band gap (revPBE+D3): 1.00 eV, indirect, from the zone-boundary point k = (0, 0.5, 0) to the zone-boundary point k = (0.5, 0, 0). The least direct gap is 1.35 eV, at a point near k = (0, 0, 0.39). Here k is in the reciprocal axes of the conventional cell."]}, "run_times": {"this_calculation": ["revPBE+D3 single point, 2 runs (14 atoms): 38 s (32 k-points, spin-polarised) and 45 s (120 k-points) on 4 vCPUs (Intel Xeon).", "revPBE+D3 relaxation (14 atoms, 32 k-points, 9 steps): 69 s on 4 vCPUs (Intel Xeon).", "revPBE+D3 single point with band energies, 3 runs (14 atoms, 40 k-points): from 25 s (bands at 7 k-points) to 53 s (bands at 65 k-points) on 4 vCPUs (Intel Xeon), summing to 1.9 min.", "s-dftd3, D3 dispersion energies at several volumes (14 atoms): 2 s on 4 vCPUs (AMD EPYC).", "Together these used 18 vCPU-minutes."]}}